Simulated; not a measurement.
{"formula": "Ni6Cu2Ga", "space_group": "P4_2/mnm", "property": "plasma frequency and Fermi velocity", "method": {"name": "r²SCAN", "program": "The DFT code and BoltzTraP2 26.3.1", "known_error": "In our tests on 28 metals, its plasma frequencies missed the measured ones by 13% in the median and were mostly too high, most of all in the magnets Fe and FeSn, at 1.7 and 2.6 times the measured."}, "notes": ["BoltzTraP2 interpolated the bands from 1755 irreducible k-points. The sums over the Fermi surface are at 300 K, without spin–orbit coupling. The plasma frequency is Drude's, unscreened. All electrons are taken to have one mean free path λ, which isn't calculated. Correlations that make electrons heavier are left out.", "These are the figures of the magnetic order that is given, and can change much with that order."], "caution": "The crystal's structure or ground state is in some doubt; see the notes after the results.", "values": {"plasma_frequency_eV": 4.6, "rms_fermi_velocity_1e5_m_per_s": 3.21, "resistivity_times_mean_free_path_1e-16_ohm_m2": 10.0, "lowest_plasma_frequency_eV": 4.38, "highest_plasma_frequency_eV": 4.71, "resistivity_times_mean_free_path_along_best_axis_1e-16_ohm_m2": 9.86, "resistivity_times_mean_free_path_along_worst_axis_1e-16_ohm_m2": 10.4, "spin_polarisation_of_current_percent": 62}, "structure": {"cell": {"a": 7.438, "c": 3.558}, "sites": [["Ni", "4f", 0.3358, 0.3358, 0], ["Ni", "8i", 0.0033, 0.3372, 0], ["Cu", "4g", 0.3275, 0.6725, 0], ["Ga", "2a", 0, 0, 0]], "relaxed_in": "r²SCAN", "starting_structure": "a calculated one from the Alexandria database"}, "ground_state": {"method": "r²SCAN", "program": "dft", "energy_above_hull_meV_per_atom": 58, "magnetic_order": "ferromagnetic", "kind_of_order_is_decided_in_this_method": false}, "notes_on_the_results": {"notes": ["The plasma frequency is 4.71 eV in the ab plane and 4.38 along c, with a root mean square of 4.60.", "The resistivity times λ is 9.86 × 10⁻¹⁶ Ω m² in the ab plane and 10.4 along c, with a harmonic mean of 10.0.", "The mean plasma frequency is 4.14 eV for the majority spin and 2.01 eV for the minority spin, which add in squares. In these sums the two spins have 0.20 and 0.66 states per eV and atom, with root-mean-square velocities of 5.98 and 1.60 × 10⁵ m/s. With one relaxation time, the current's spin polarisation is 62%, in favour of the majority spin.", "The remaining notes are on the crystal's structure and ground state.", "The magnetic order is undecided, since the lowest states are too close to rank with confidence. DFT often gives a metal weak moments that the real one lacks, so this one's may not be real."]}, "run_times": {"this_property": ["r²SCAN single point with band energies, 22 runs (18 atoms, 448 k-points, spin-polarised): from 26 s (bands at 120 k-points) to 2.3 min (bands at 228 k-points) on 16 vCPUs, summing to 31 min.", "BoltzTraP2, band interpolation and Boltzmann transport, 5 runs (18 atoms): from 16 s (29 bands, 54 irreducible k-points) to 63 s (30 bands, 1,755 irreducible k-points) on 4 vCPUs (AMD EPYC), summing to 2.7 min.", "Together these used 8.4 vCPU-hours."]}}